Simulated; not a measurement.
{"formula": "Pb2CdNpO6", "space_group": "P2_1/c", "property": "electric field gradients and quadrupole couplings", "method": {"name": "r²SCAN+U (U = 1 eV on Np)", "program": "dft", "known_error": "In our tests on 74 crystals, none a known magnet or with a U, 83 quadrupole couplings lay typically 10% from the measured ones, but small ones can be far off, and in four salts with nearly degenerate d orbitals Fe's Mössbauer splittings were mostly 1.6 to 3 times too large."}, "notes": ["The gradients are for atoms at rest. Vzz is the tensor's principal value of largest size. A coupling is the size of eQVzz/h, for the isotope's tabulated quadrupole moment Q (Stone, IAEA, INDC(NDS)-0833, 2021). A site's number counts its element's sites in the structure's order.", "Spin–orbit coupling is left out, which can move the gradients at and beside Pb and Np. In our tests it moved some heavy elements' by next to nothing, and Bi's in Bi₂Se₃ by over half.", "We haven't compared a gradient at Pb with measurement, so the known error doesn't cover it.", "The gradients are those of the magnetic state, whose order, uneven filling of the orbitals or slight distortion can give a site a gradient or an asymmetry that the structure's symmetry forbids. Where it makes a site's atoms differ, the largest is given. An NQR line leaves out the hyperfine field of that order, which would split it.", "The remaining notes are on the crystal's structure and ground state.", "The ground state's moments on neptunium are the spins alone, without the orbital moments that spin–orbit coupling brings. The real moments on neptunium, and their order, may be quite different, or they may vanish.", "With spin–orbit coupling a gap in r²SCAN+U is usually too narrow, so it needn't be nearer the real one than the gap without.", "r²SCAN+U can choose the wrong magnetic order, or give one to a crystal that really has none."], "caution": "The crystal's structure or ground state is in some doubt; see the notes after the results.", "values": {"sites": {"Pb": {"Vzz_1e21_V_per_m2": -10.8, "asymmetry": 0.1}, "Cd": {"Vzz_1e21_V_per_m2": 6.87, "asymmetry": 0.73}, "Np": {"Vzz_1e21_V_per_m2": null}, "O1": {"Vzz_1e21_V_per_m2": -2.7, "asymmetry": 0.69, "Vzz_axis": "at 78° to its shortest bond (to Np)", "isotope": "17O", "quadrupole_coupling_size_MHz": 1.67, "highest_NQR_line_MHz": 0.465}, "O2": {"Vzz_1e21_V_per_m2": 3.53, "asymmetry": 0.23, "Vzz_axis": "towards a neighbouring Np", "isotope": "17O", "quadrupole_coupling_size_MHz": 2.18, "highest_NQR_line_MHz": 0.648}, "O3": {"Vzz_1e21_V_per_m2": -2.62, "asymmetry": 0.24, "Vzz_axis": "at 73° to its shortest bond (to Np)", "isotope": "17O", "quadrupole_coupling_size_MHz": 1.62, "highest_NQR_line_MHz": 0.481}}}, "structure": {"cell": {"a": 5.857, "b": 6.081, "c": 10.38, "beta": 124.26}, "sites": [["Pb", "4e", 0.247, 0.0474, 0.7336], ["Cd", "2a", 0, 0, 0], ["Np", "2d", 0.5, 0, 0.5], ["O", "4e", 0.1706, 0.1743, 0.4772], ["O", "4e", 0.2813, 0.7278, 0.4546], ["O", "4e", 0.3449, 0.0424, 0.2574]], "relaxed_in": "r²SCAN+U (U = 1 eV on Np)", "starting_structure": "a calculated one from the Alexandria database"}, "ground_state": {"method": "r²SCAN+U", "program": "dft", "energy_above_hull_meV_per_atom": 7, "magnetic_order": "antiferromagnetic", "kind_of_order_is_decided_in_this_method": false}, "notes_on_the_results": {"notes": ["In 10²¹ V/m², Vzz comes out as −22.6 (asymmetry 0.50) at Np. That isn't given as a value, since the f shell may be partly filled, and this calculation can't be relied on for which of its orbitals are filled.", "By Löwdin's projections, O1's p orbital along the axis of Vzz holds 1.68 electrons, and the two across it 1.61 each on average; O2's p orbital along the axis of Vzz holds 1.53 electrons, and the two across it 1.64 each on average; O3's p orbital along the axis of Vzz holds 1.69 electrons, and the two across it 1.62 each on average. These counts move charge from anions to cations, so they compare only between sites with like neighbours, and to about 0.03 electron. In our tests an imbalance of under 0.2 electron followed the gradient poorly.", "The remaining notes are on the crystal's structure and ground state.", "The magnetic order is undecided, since the lowest states are too close to rank with confidence.", "The gap depends on the order: in r²SCAN+U and on the same k-points, another state, with a net moment of 1.0 μB per formula unit, has a gap that is 0.13 eV narrower.", "The electrons with a U may settle in several states, and this is the lowest that a search found in this cell."]}, "run_times": {"this_property": ["r²SCAN+U single point with electric field gradients (20 atoms, 126 k-points, spin-polarised): 49 s on 16 vCPUs (AMD EPYC).", "r²SCAN+U single point (20 atoms, 126 k-points, spin-polarised): 65 s on 16 vCPUs (AMD EPYC).", "Together these used 30 vCPU-minutes."]}}